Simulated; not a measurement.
{"formula": "Sc6RuBi2", "space_group": "P-62m", "property": "Mössbauer parameters", "of": {"nucleus": "99Ru"}, "method": {"name": "r²SCAN", "program": "dft", "known_error": "In our tests its isomer shifts missed 11 measured ones by 0.06 mm/s on average, of a range of 1.9."}, "notes": ["The parameters are for atoms at rest. Velocities are for the γ ray of 89.4 keV. The coupling is eQVzz, for the excited level's tabulated quadrupole moment Q of +231 mb (Stone, IAEA, INDC(NDS)-0833, 2021).", "The hyperfine field rests on the calculated magnetic order, leaves out its orbital and dipolar parts, which can be as large, and isn't given as a value. In our tests on two oxides, with parallel spins, it was 0.9 and 2.9 times the measured one.", "The isomer shift is against Ru metal, from the density at the nucleus by a straight line that is fitted to the measured shifts of 11 sites. Four of those are complex ions, which we calculated in salts of our own choice. We haven't compared this nucleus's calculated couplings with measured ones.", "Spin–orbit coupling is left out, which can move the gradients at and beside Bi. In our tests it moved some heavy elements' by next to nothing, and Bi's in Bi₂Se₃ by over half.", "The gradients are those of the magnetic state, whose order, uneven filling of the orbitals or slight distortion can give a site a gradient or an asymmetry that the structure's symmetry forbids."], "caution": "The crystal's structure or ground state is in some doubt; see the notes after the results.", "structure": {"cell": {"a": 7.77, "c": 3.992}, "sites": [["Sc", "3f", 0.3858, 0, 0], ["Sc", "3g", 0.7682, 0, 0.5], ["Ru", "1a", 0, 0, 0], ["Bi", "2d", "1/3", "2/3", 0.5]], "relaxed_in": "r²SCAN", "starting_structure": "a calculated one from the Open Quantum Materials Database"}, "values": {"sites": {"Ru": {"isomer_shift_mm_per_s": 0.31, "quadrupole_coupling_mm_per_s": 0.71, "Vzz_1e21_V_per_m2": 9.11, "asymmetry": 0, "Vzz_axis": "along c", "contact_hyperfine_field_T": null}}}, "ground_state": {"method": "r²SCAN", "program": "dft", "energy_above_hull_meV_per_atom": 3, "magnetic_order": "ferrimagnetic", "kind_of_order_is_decided_in_this_method": false}, "notes_on_the_results": {"notes": ["At Ru the calculation gives a contact hyperfine field of −2.4 T, counted as positive along the crystal's net spin moment.", "The remaining notes are on the crystal's structure and ground state.", "The magnetic order is undecided, since the lowest states are too close to rank with confidence. DFT often gives a metal weak moments that the real one lacks, so this one's may not be real."]}, "run_times": {"this_property": ["r²SCAN single point with electric field gradients, 2 runs (9 atoms, spin-polarised): 6.5 min (1,024 k-points) and 11 min (2,541 k-points) on 16 vCPUs (AMD EPYC).", "r²SCAN single point (9 atoms, 624 k-points, spin-polarised): 2.8 min on 16 vCPUs (AMD EPYC).", "Together these used 5.3 vCPU-hours."]}}